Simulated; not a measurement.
{"formula": "TiCu5Sn2", "space_group": "P4/mmm", "property": "orbital make-up of the electronic states", "method": {"name": "r²SCAN, with Löwdin's projections of the states", "program": "our DFT code", "known_error": "In our tests on 61 crystals, our DFT code and VASP agreed within 0.05 eV on a centre and 1 point on a share nine times in ten, but another choice of orbitals often changes a share by 10 to 60% of itself, and typically moves a centre by 0.1 eV, or by 0.3 for an early metal's d and 0.7 for a metal's p."}, "notes": ["Our DFT code projects the states on free atoms' orbitals, made orthogonal by Löwdin's method, and our own script averages over energy, so counts and shares are approximate.", "A shell's centre is the mean energy of the middle 80% of its filled states, over all its element's atoms, and its marks are the means around their 10% and 90% points. Its count includes its share of the bonds, so a formally empty shell has one too.", "Energies are from the Fermi level, and states are counted down to −12 eV, or −17 for Ti 3d, Sn 5s and Sn 5p. A shell may have gaps between its marks, so its centre is a mean and needn't be a level. Weight in a distant band can pull a mark far out, and the centre too.", "Densities of states are of both spins, and are converged to about 5%, except beside narrow peaks and in dips. Those at the Fermi level are averaged over about 0.1 eV, so beside a steep edge they take in its tail.", "The rest of the states lies in shells that aren't named, such as most elements' outer s, or in no orbital, as between the atoms. Most metals' empty p shells aren't projected on, so their neighbours' counts and shares take in part of that weight.", "These states are calculated without spin–orbit coupling, which would split Sn 5p.", "The remaining notes are on the crystal's structure and ground state.", "r²SCAN puts grey tin, the reference for Sn, about 0.1 eV per atom too far below white tin, the metal (against the real difference in Mehl et al., arXiv:2010.07168). So a metal's formation energy can be about 0.1 eV too high for each Sn atom, as our fit to measured intermetallics also finds, with a wide scatter. That changes its energy above the hull only where elemental Sn is a competing phase."], "structure": {"cell": {"a": 4.138, "c": 6.833}, "sites": [["Ti", "1a", 0, 0, 0], ["Cu", "1d", 0.5, 0.5, 0.5], ["Cu", "4i", 0, 0.5, 0.2625], ["Sn", "1b", 0, 0, 0.5], ["Sn", "1c", 0.5, 0.5, 0]], "relaxed_in": "r²SCAN", "starting_structure": "a calculated one from the Open Quantum Materials Database"}, "values": {"filled_shells": {"Ti 3d": {"electrons_per_atom": 3.1, "centre_eV": -1.83, "lower_mark_eV": -5.1, "upper_mark_eV": -0.2}, "Cu 3d": {"electrons_per_atom": 9.8, "centre_eV": -3.55, "lower_mark_eV": -4.6, "upper_mark_eV": -2.4}, "Sn 5s": {"electrons_per_atom": 1.4, "centre_eV": -8.7, "lower_mark_eV": -10.6, "upper_mark_eV": -3.2}, "Sn 5p": {"electrons_per_atom": 3.5, "centre_eV": -4.1, "lower_mark_eV": -6.8, "upper_mark_eV": -1.1}}, "states_at_the_fermi_level_per_eV_per_atom": 0.32, "mean_states_per_eV_per_atom_in_ranges_from_the_fermi_level": {"−1.5 to 0 eV": 0.42, "−0.3 to 0 eV": 0.35, "0 to 0.3 eV": 0.28, "0 to 1.5 eV": 0.56}, "shares_at_the_fermi_level_percent": {"Ti 3d": 51, "Sn 5p": 15, "Cu 3d": 14, "Sn 5s": 1, "the rest": 19}, "states_at_the_fermi_level_per_eV_per_atom_of_its_element": {"Ti 3d": 1.31, "Cu 3d": 0.071, "Sn 5s": 0.013, "Sn 5p": 0.19}}, "ground_state": {"method": "r²SCAN", "program": "our DFT code", "energy_above_hull_meV_per_atom": 72, "magnetic_order": "none"}, "notes_on_the_results": {"notes": ["Within 1.5 eV of the Fermi level the density of states, per eV and atom and averaged over about 0.1 eV, is highest (0.90) at +1.30 eV. Within 1.5 eV of the Fermi level it is lowest (0.28) at +0.15 eV."]}, "run_times": {"this_property": ["Our DFT code, r²SCAN single point with density of states (8 atoms, 405 k-points, 2,560-point k-mesh for the density of states): 14 s on 16 vCPUs (AMD EPYC)."]}}